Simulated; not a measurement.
{"formula": "ScHfZnAl", "space_group": "P4mm", "property": "magnetic ground state among collinear orders", "method": {"name": "r²SCAN", "program": "dft", "known_error": "On metals with no moment on V to Ni or in an f shell in our tests, it told rightly whether a magnet has a net moment or is an antiferromagnet in 4 of 7, gave moments to 7 of 18 that have no magnetic order, and made weak magnets' moments several times too large. Its competing phases and elements may have used any of our builds. Put on one zero, their energies agreed within 0.13 meV per atom in nine of ten, but about one magnetic run in fifty ended in another state."}, "notes": ["The moments are spins alone, and a site's is that within a sphere whose radius is about 0.4 of its atom's shortest bond.", "The values with spin–orbit coupling rest on a further run, with no atom moved and the spins started along c. All the others leave it out.", "The polarisation is averaged over about 0.1 eV."], "caution": "Some of these results are doubtful; see the notes after them.", "structure": {"cell": {"a": 3.257, "c": 6.927}, "sites": [["Sc", "1a", 0, 0, 0], ["Hf", "1a", 0, 0, 0.4832], ["Zn", "1b", 0.5, 0.5, 0.24], ["Al", "1b", 0.5, 0.5, 0.7385]], "relaxed_in": "r²SCAN", "starting_structure": "a calculated one from the Alexandria database"}, "values": {"magnetic_order": "ferromagnetic", "kind_of_order_is_decided_in_this_method": false, "net_moment_μB_per_formula_unit": 0.14, "magnetisation_T": 0.022, "site_moments_μB": {"Sc": 0.11}, "spin_polarisation_at_fermi_level_percent": 25, "with_spin_orbit": {"net_spin_moment_μB_per_formula_unit": 0.14}, "without_it_on_the_same_k_points": {"net_spin_moment_μB_per_formula_unit": 0.14}, "list_of_orders": [{"order": "parallel spins", "energy_meV_per_magnetic_atom": 0}, {"order": "no moments", "energy_meV_per_magnetic_atom": 3.9}]}, "ground_state": {"method": "r²SCAN", "program": "dft", "energy_above_hull_meV_per_atom": 74}, "notes_on_the_results": {"notes": ["By their coarse meshes of k-points, the list's energies can be several meV off.", "The magnetic order is undecided, since the lowest states are too close to rank with confidence. The values are for one of them. DFT often gives a metal weak moments that the real one lacks, so this one's may not be real.", "No state is clearly lower than this one, of those found from six collinear starts. The list's distances and energies, per Sc, are from rougher runs with fewer k-points, on the structure relaxed from parallel spins. With the two compared states relaxed and with the full k-points, the best other state lies 2.2 meV per Sc higher. One rougher run, whose opposed spins are slight within the atomic spheres, ended 0.7 meV per Sc above parallel spins, and isn't counted among the other states."]}}